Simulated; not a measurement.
{"reaction": "InMe2(OiPr) → InHMe2 + Me2CO", "what": "β-Hydride elimination from OiPr in isopropoxodimethylindium, in the gas", "ligands": {"Me": "methyl", "OiPr": "isopropoxo"}, "about": "Each species is calculated as one uncharged molecule in vacuum, in its lowest form found, whatever its form in a real solid, liquid or vapour. Molecules are chosen to fill series, and some have never been made.", "series": ["β-Hydride elimination from OiPr in MMe2(OiPr), in the gas", "β-Hydride elimination from X in InMe2X, in the gas", "β-Hydride elimination from OiPr in In(OiPr)Z2, in the gas"], "method": {"program": "The DFT code, in Gaussian basis sets, with all electrons and scalar relativity (X2C).", "structures": "Shapes, conformers and spins were searched with the learned potential OrbMol-v2. The lowest few of each spin were then relaxed in PBE0-D3(BJ), which also gave the harmonic vibrations. That used x2c-TZVPPall on C and H, and the energies' basis on other atoms.", "energies": "Single points on those structures, each with a search for lower electronic states, in x2c-TZVPPall (quadruple zeta from K on) with added diffuse functions, and with no counterpoise correction. Open shells are unrestricted, and so is a singlet where that lowers it. Each species has the spin that is lowest in ωB97M-V, which is the main method. ωB97M(2) is a double hybrid.", "CCSD(T)": "On restricted Hartree–Fock orbitals, in x2c-TZVPPall, plus MP2's change on going to x2c-QZVPPall with added diffuse functions. Hf to Hg instead have cc-pwCVTZ-PP and cc-pwCVQZ-PP, with core potentials. The valence is correlated, with any shells just under it, and the rest is frozen. It isn't extrapolated to a complete basis.", "thermal_terms": "An ideal gas at 1 bar, of rigid rotors with PBE0-D3(BJ)'s unscaled harmonic vibrations. The entropy of modes under about 100 cm⁻¹ is damped by Grimme's formula. Only one conformer counts, so entropies and free energies of floppy molecules are rough. All the methods share these terms, and the spin–orbit shift.", "charges_and_bond_orders": "Intrinsic charges and spin populations come from the DFT code's own form of intrinsic atomic orbitals, and bond orders are Wiberg–Mayer indices in similar orbitals.", "spin_orbit_coupling": "Its shift is that of self-consistent two-component PBE0, in a triple-zeta basis with spin–orbit core potentials on heavy atoms. A light degenerate radical has its first-order lowering instead, and a free F, Cl or Br atom has its hydride's shift plus that lowering (an atom's from the DFT code's built-in PBE atom)."}, "check_against_measurements": "This kind of step is unchecked, as the check had no such case. On 16 measured enthalpies of reductive elimination (of H2, CH4, SiH4 or a halogen, mostly from groups 13 and 14), ωB97M-V is off by a mean of 11 kJ/mol (3.7%), and passes the marks that were set beforehand.", "check_of_the_search": "Of 139 random reactions that were searched again, with 2.5 times the effort and other random starts, 0 of 263 species and 2 of 32 saddles came out over 4 kJ/mol lower. The largest fall in a barrier was 41 kJ/mol (13%). The reaction enthalpies moved by a mean of 0.1 kJ/mol (0.04%). That leaves out 1 whose repeat hadn't ended.", "products_less_reactants": {"enthalpy_at_298_K_kJ_per_mol": {"ωB97M-V": 89.5, "PBE0-D3(BJ)": 93.9, "r²SCAN-D4": 95.7, "ωB97M(2)": 96.1, "CCSD(T)": 99.3}, "agreement": "The 5 values agree on its sign. They span 10 kJ/mol, or 11% of ωB97M-V's.", "its_parts_kJ_per_mol": {"ωB97M-V electronic energy": 110.0, "spin–orbit shift": -0.3, "PBE0-D3(BJ) zero-point energy": -22.5, "heating to 298 K": 2.3}, "PBE0-D3(BJ)_entropy_at_298_K_J_per_mol_K": 170, "ωB97M-V_Gibbs_energy_at_1_bar_kJ_per_mol": {"298 K": 39, "500 K": 3, "700 K": -33}, "D3(BJ)_dispersion's_part_of_PBE0's_value_kJ_per_mol": 10.5}, "barrier": {"path": "One step, in the reactant's spin, in which a hydrogen moves from the ligand's β carbon to the centre, through a four-membered ring. No other mechanism was searched, and one may be faster.", "search": "It's the lowest found in 16 tries with the learned potential OrbMol-v2, refined in PBE0-D3(BJ). Only the potential's own saddle, which lies close by, was followed downhill to both sides.", "check_against_measurements": "This reaction counts as unchecked, as the check had too few cases like it. A check on 9 measured activation energies (of β-hydride elimination from alkyls of B, Al and Ga, and of the decay of SiH4, Si2H6 and GeH4) missed its marks, as only 5 gave a saddle in PBE0. With ωB97M-V added for such saddles, 9 of the same cases give one, and ωB97M-V is off by a mean of 10 kJ/mol (6.3%), and most on Si2H6, whose saddle lies under its products. Its changes between like molecules are 83% off, and too few are clear for a verdict.", "from_the_separate_reactants_to_the_saddle_without_tunnelling": {"enthalpy_at_298_K_kJ_per_mol": {"ωB97M-V": 97.6, "PBE0-D3(BJ)": 94.2, "r²SCAN-D4": 84.4, "ωB97M(2)": 101.7, "CCSD(T)": 103.5}, "agreement": "The 5 values agree on its sign. They span 19 kJ/mol, or 20% of ωB97M-V's.", "its_parts_kJ_per_mol": {"ωB97M-V electronic energy": 114.0, "spin–orbit shift": 0.0, "PBE0-D3(BJ) zero-point energy": -15.7, "heating to 298 K": -0.6}, "PBE0-D3(BJ)_entropy_at_298_K_J_per_mol_K": -12, "ωB97M-V_Gibbs_energy_at_1_bar_kJ_per_mol": {"298 K": 101, "500 K": 102, "700 K": 103}, "D3(BJ)_dispersion's_part_of_PBE0's_value_kJ_per_mol": -2.6}, "saddle_in_PBE0-D3(BJ)": {"imaginary_wavenumber_cm⁻¹": 584, "breaking": [{"bond": "C–H", "length_Å": 1.75, "order": 0.26}, {"bond": "In–O", "length_Å": 2.271, "order": 0.33}], "forming": [{"bond": "In–H", "length_Å": 1.868, "order": 0.54}], "moving_hydrogen's_intrinsic_charge_e": -0.2, "centre's_intrinsic_charge_e": 0.93, "atoms_Å": "In 0.000 0.000 0.000; C -1.949 0.885 0.135; H -2.584 0.333 0.827; H -1.876 1.919 0.469; H -2.401 0.862 -0.856; C 1.018 -1.770 0.650; H 1.992 -1.826 0.166; H 0.437 -2.652 0.380; H 1.159 -1.758 1.730; C 0.729 2.361 -2.492; C 1.194 0.982 -2.107; C 2.669 0.715 -2.228; O 0.388 0.011 -2.238; H 0.771 2.420 -3.586; H -0.304 2.515 -2.187; H 1.364 3.142 -2.076; H 1.253 1.328 -0.393; H 2.892 0.621 -3.297; H 2.927 -0.227 -1.747; H 3.270 1.524 -1.816"}}, "rates": {"method": "Transition-state theory for this one path, with no tunnelling or recrossing. It's capped where the step or its reverse would outrun the collisions of hard spheres 5 Å across. It's the forward rate alone, in the high-pressure limit, so a small molecule at a reactor's pressure can be far slower, and a surface far faster. The rates aren't checked against measurements, and an error of 10 kJ/mol changes one 8-fold at 300 °C. The methods share their entropies, whose error can be tenfold too, and isn't in the spread.", "200 °C": {"log10_of_the_rate_per_s": {"ωB97M-V": 1.7, "PBE0-D3(BJ)": 2.1, "r²SCAN-D4": 3.2, "ωB97M(2)": 1.2, "CCSD(T)": 1.0}, "spread_across_methods_in_powers_of_ten": 2.1, "in_ωB97M-V": {"set_by": "the saddle", "ΔH_kJ_per_mol": 98, "log10_of_the_prefactor_of_exp(−ΔH/RT)_per_s": 12.5}}, "300 °C": {"log10_of_the_rate_per_s": {"ωB97M-V": 3.7, "PBE0-D3(BJ)": 4.0, "r²SCAN-D4": 4.9, "ωB97M(2)": 3.3, "CCSD(T)": 3.2}, "spread_across_methods_in_powers_of_ten": 1.7, "in_ωB97M-V": {"set_by": "the saddle", "ΔH_kJ_per_mol": 98, "log10_of_the_prefactor_of_exp(−ΔH/RT)_per_s": 12.6}}, "400 °C": {"log10_of_the_rate_per_s": {"ωB97M-V": 5.1, "PBE0-D3(BJ)": 5.4, "r²SCAN-D4": 6.2, "ωB97M(2)": 4.8, "CCSD(T)": 4.7}, "spread_across_methods_in_powers_of_ten": 1.5, "in_ωB97M-V": {"set_by": "the saddle", "ΔH_kJ_per_mol": 98, "log10_of_the_prefactor_of_exp(−ΔH/RT)_per_s": 12.7}}}, "species": [{"species": "InMe2(OiPr)", "name": "isopropoxodimethylindium", "formula": "C5H13InO", "spin": "singlet", "starts_relaxed": {"by the learned potential": 32, "by DFT, until clearly higher": 2}, "in_PBE0-D3(BJ)": {"bonds_to_the_centre": [{"ligand": "Me", "count": 2, "distances_Å": {"In–C": 2.145}, "bond_order": 0.85, "relaxed_force_constant_N_per_m": 192, "ligand's_intrinsic_charge_e": -0.3}, {"ligand": "OiPr", "count": 1, "distances_Å": {"In–O": 2.009}, "bond_order": 0.75, "relaxed_force_constant_N_per_m": 260, "ligand's_intrinsic_charge_e": -0.51}], "angles_degrees": {"C–In–C": [139], "C–In–O": [108, 113]}, "centre's_charge_e": {"intrinsic": 1.1, "Bader": 1.39}, "dipole_moment_D": 2.29, "highest_filled_level_eV": -6.96, "orbital_gap_eV": 6.15, "zero_point_energy_kJ_per_mol": 441.5, "entropy_at_298_K_J_per_mol_K": 463, "strongest_harmonic_infrared_bands_[cm⁻¹,km/mol]": [[744, 83], [1012, 87], [1167, 103], [1191, 66], [2926, 60]], "atoms_Å": "In 0.000 0.000 0.000; C -1.378 1.549 0.552; H -1.833 1.351 1.521; H -0.859 2.506 0.583; H -2.169 1.611 -0.197; C 0.320 -2.076 0.388; H 1.169 -2.411 -0.205; H -0.562 -2.659 0.123; H 0.532 -2.240 1.445; C 0.541 2.106 -2.914; C 1.507 1.947 -1.750; C 2.935 2.238 -2.174; O 1.452 0.646 -1.230; H 0.782 1.382 -3.695; H -0.488 1.929 -2.589; H 0.590 3.111 -3.341; H 1.228 2.687 -0.980; H 3.240 1.535 -2.952; H 3.612 2.119 -1.327; H 3.036 3.254 -2.562"}}, {"species": "InHMe2", "name": "hydridodimethylindium", "formula": "C2H7In", "spin": "singlet", "starts_relaxed": {"by the learned potential": 16, "by DFT, until clearly higher": 1}, "in_PBE0-D3(BJ)": {"bonds_to_the_centre": [{"ligand": "H", "count": 1, "distances_Å": {"In–H": 1.738}, "bond_order": 0.9, "relaxed_force_constant_N_per_m": 178, "ligand's_intrinsic_charge_e": -0.2}, {"ligand": "Me", "count": 2, "distances_Å": {"In–C": 2.158}, "bond_order": 0.87, "relaxed_force_constant_N_per_m": 190, "ligand's_intrinsic_charge_e": -0.33}], "angles_degrees": {"C–In–C": [120], "C–In–H": [119, 121]}, "centre's_charge_e": {"intrinsic": 0.86, "Bader": 1.19}, "dipole_moment_D": 0.58, "highest_filled_level_eV": -7.2, "orbital_gap_eV": 5.99, "zero_point_energy_kJ_per_mol": 199.5, "entropy_at_298_K_J_per_mol_K": 337, "strongest_harmonic_infrared_bands_[cm⁻¹,km/mol]": [[330, 43], [450, 137], [707, 136], [740, 63], [1764, 290]], "atoms_Å": "In 0.000 0.000 0.000; H -0.787 -0.810 -1.321; C -1.087 1.377 1.258; H -1.017 1.059 2.300; H -0.637 2.370 1.189; H -2.137 1.447 0.980; C 2.093 -0.374 0.373; H 2.431 0.105 1.291; H 2.689 0.008 -0.460; H 2.279 -1.447 0.442"}}, {"species": "Me2CO", "name": "acetone", "formula": "C3H6O", "smiles": "CC(C)=O", "spin": "singlet"}], "run_times": ["search over shapes, conformers and spins, with the learned potential OrbMol-v2, 3 runs (10 to 20 atoms): 17 to 149 s each on 4 vCPUs (AMD EPYC, Intel Xeon).", "PBE0-D3(BJ) relaxations and vibrations, in the DFT code (20 atoms): 286 s on 8 vCPUs (AMD EPYC).", "single points in four functionals, with PBE0's charges and bond orders, in the DFT code, 2 runs (20 atoms): 102 to 138 s each on 8 vCPUs (AMD EPYC).", "PBE0-D3(BJ) relaxations and vibrations, in the DFT code, 2 runs (10 atoms): 15 to 87 s each on 4 vCPUs (AMD EPYC).", "single points in four functionals, with PBE0's charges and bond orders, in the DFT code, 2 runs (10 atoms): 29 to 69 s each on 4 vCPUs (AMD EPYC).", "PBE0 single points without and with spin–orbit coupling, in the DFT code, 2 runs (20 atoms): 12 to 15 s each on 8 vCPUs (AMD EPYC).", "CCSD(T) in a triple-zeta basis, and MP2 in a quadruple-zeta one, in the DFT code, 2 runs (20 atoms): 387 to 417 s each on 16 vCPUs (AMD EPYC).", "PBE0 single points without and with spin–orbit coupling, in the DFT code, 2 runs (10 atoms): 5 to 8 s each on 4 vCPUs (AMD EPYC).", "CCSD(T) in a triple-zeta basis, and MP2 in a quadruple-zeta one, in the DFT code, 2 runs (10 atoms): 11 to 32 s each on 8 vCPUs (AMD EPYC).", "search for the saddle point, with the learned potential OrbMol-v2 (20 atoms): 240 s on 4 vCPUs (AMD EPYC).", "PBE0-D3(BJ) saddle search and vibrations, in the DFT code (20 atoms): 135 s on 8 vCPUs (AMD EPYC)."]}